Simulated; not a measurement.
{"film": "amorphous In–Zn oxide (In:Zn = 2:1)", "defect": "an oxygen vacancy", "method": "Plane-wave PAW DFT in VASP 6.6.1, with the potentials In_d, Ga_d_GW, Zn, O and H, at 450 eV, in a periodic amorphous cell of about 72 metal atoms, made self-consistent at the one k-point (¼, ¼, ¼). Each run begins with a rough one in PBEsol, which in a charged cell gives a BRMIX warning, as it starts from neutral atoms. Every run is a single point at a structure that r²SCAN relaxed in our DFT code, in a cell that a learned potential had quenched. A defect's structure is a minimum from a search about one site. It needn't be the lowest there, nor its charge the stable one. The cell has one defect for about 100 O, and a uniform background cancels any charge. Its O are matched to the perfect film's by the least movement, which also names any vacant site, and a distance from the defect is from the nearest of that site and its H. r²SCAN and LAK are meta-GGAs, and HSE06 is a screened hybrid. A quadrupole coupling, as NMR sees it, is C_Q = eQV_zz/h, where V_zz is the largest principal value in size of the electric field gradient at the nucleus, with the atoms at rest and no spin. η is that tensor's asymmetry, from 0 to 1, and near 1 the sign of C_Q means little. Q is 2.85783 for ²H, −25.58 for ¹⁷O, 772 for ¹¹⁵In, 107 for ⁷¹Ga and 122 for ⁶⁷Zn, in mb (Pyykkö, Mol. Phys. 116, 1328, 2018), the last good to 8%. The cores are frozen, so their polarisation is left out. The atoms described are any H, any hydroxyl's O, the nearest metal to any H on metal and, where electrons are trapped, the nearby metal or pair of metals whose spheres gain most s electrons in r²SCAN. Beside an H, those must also match the metals that hold the electrons in our DFT code. If that leaves no O or no metal, the most changed one is added, which is that within 4 Å whose 1s level the defect moves most, up or down. In, Ga and Zn count as bonded to O within 2.65, 2.35 and 2.5 Å, and to H within 2.45, 2.2 and 2.25, and H to O within 1.3.", "film's_making": "The film is modelled by 8 cubic, periodic and stoichiometric cells of 168 atoms, with no surface and no hydrogen of their own. A learned potential cooled each from a melt, at 30 K/ps from 1,900 to 700 K, at no pressure. Most compositions were cooled more slowly, but those like this one then tend to crystallise. r²SCAN relaxed the cells to zero pressure, though a cube keeps a shear stress of about 1 GPa, and aged them: it put a vacancy (neutral, and +2) or a proton at each O, or a hydride beside each metal atom, relaxed, undid that and relaxed again, and kept any form that was over 0.04 eV lower with no O–O or metal–metal bond. A wider search can still find lower ones. A sputtered or ALD film isn't made so, and its structure may differ.", "known_errors": "Against PySCF's r²SCAN with all electrons in 11 small molecules, the gradients at In, Ga and Zn were on average 10 to 12% too small with the usual potentials, and 2 to 4% with semicore ones, which free the next s and p shells. With either they were about 4% too small at O, and 3% too large at H. In four cells of amorphous InGaZnO₄, semicore potentials raised In's by 10%, Ga's by 9% and Zn's by 4%. No value here is corrected for that. In five defects' cells with the usual potentials, a cutoff of 600 eV or four k-points moved an element's in r²SCAN by under 1% on average. No larger cell was tried, and no second code has repeated a film.", "lab_check": "Against seven measured couplings of Zn, Ga and O in crystalline oxides and hydroxides, r²SCAN's median miss was 20%, which misses our bar of 15%, LAK's 20% and HSE06's 18%. r²SCAN's were 20 to 26% too small at three Ga, 43% at the one Zn, and up to 17% too large at three O. With semicore potentials, which we tried afterwards, its median miss was 18%. We found none at In or H, or in a film.", "series": "Quadrupole couplings: oxygen vacancies in amorphous In–Zn oxide (In:Zn = 2:1)", "cell": {"name": "cell 3, site 156", "atoms_with_no_defect": "In48 Zn24 O96", "side_Å": 13.03, "film's_density_g/cm³": 6.48}, "charge": "+2", "metals_about_the_vacant_site_in_the_perfect_film": "In4", "atoms_within_4_Å_of_the_defect_or_described_below,_by_their_numbers_in_this_cell,_xyz_in_Å": "the vacant site: 0.00 0.00 0.00; O 157: -1.18 -0.86 -1.21; In 44: -1.59 1.10 1.38; In 31: -1.08 -2.21 0.31; In 3: 1.92 0.96 1.32; O 144: 0.21 2.04 1.58; O 99: -1.51 -0.84 2.04; In 8: -1.06 0.99 -2.26; O 158: -2.02 1.81 -0.52; O 95: 2.55 1.18 -0.58; O 130: 0.59 -3.26 0.91; O 72: 2.58 -0.76 2.14; O 136: 0.65 2.10 -2.67; Zn 48: 2.34 -2.34 1.08; O 73: 2.82 -1.94 -0.71; In 9: 1.96 3.04 -1.35; In 20: -1.55 -2.27 -2.85", "about_this_form": ["The perfect film here is a lower form of the cell, to which the search for this defect led."], "nuclei": [{"nucleus": "¹⁷O of atom 144", "is": "the most changed O within 4 Å", "neighbours_(and_how_many_O_each_metal_has)": "In at 2.03 Å (4 O), In at 2.05 Å (4 O), In at 2.17 Å (6 O)", "from_the_defect_Å": 2.59, "in_the_perfect_film": "In at 2.04 Å (5 O), In at 2.09 Å (6 O), In at 2.12 Å (5 O)", "moved_from_there_Å": 0.33, "in_the_perfect_film_in_r²SCAN": {"C_Q_MHz": 1.39, "η": 0.67}, "C_Q_MHz": {"r²SCAN": 3.74, "LAK": 3.43, "HSE06": 3.95}, "η": {"r²SCAN": 0.13, "LAK": 0.1, "HSE06": 0.16}}, {"nucleus": "¹¹⁵In of atom 3", "is": "the most changed metal within 4 Å", "neighbours": "O at 2.01, 2.01, 2.05 and 2.08 Å; nearest metal In at 3.06 Å", "from_the_defect_Å": 2.52, "in_the_perfect_film": "O at 2.03, 2.07, 2.12, 2.16 and 2.18 Å; nearest metal In at 3.12 Å", "moved_from_there_Å": 0.37, "in_the_perfect_film_in_r²SCAN": {"C_Q_MHz": -89, "η": 0.7}, "C_Q_MHz": {"r²SCAN": 257, "LAK": 255, "HSE06": 274}, "η": {"r²SCAN": 0.2, "LAK": 0.2, "HSE06": 0.2}}], "other_atoms_within_4_Å": {"columns": "the atom (and its neighbours), its distance from the defect in Å, C_Q in MHz in the perfect film in r²SCAN, the same here in r²SCAN, LAK and HSE06, and η here in r²SCAN", "rows": ["O 157 (In3, was In3Zn) 1.89 -2.45 -4.87 -4.43 -5.17 0.96", "In 44 (4 O, was 5 O) 2.37 -134 172 168 181 0.76", "In 31 (5 O) 2.48 176 -234 -233 -247 0.96", "O 99 (In3Zn) 2.68 2.90 3.43 3.12 3.72 0.60", "In 8 (5 O, was 6 O) 2.69 248 215 211 226 0.45", "O 158 (In3Zn) 2.77 2.85 -3.19 -3.00 -3.39 0.80", "O 95 (In3) 2.87 4.52 5.54 4.94 5.91 0.15", "O 130 (InZn3) 3.43 1.95 1.46 1.36 -1.59 0.93", "O 72 (InZn3) 3.44 1.85 2.48 2.33 2.63 0.25", "O 136 (In2Zn) 3.46 5.19 5.26 4.87 5.52 0.64", "Zn 48 (4 O) 3.48 26.9 28.9 29.6 29.4 0.17", "O 73 (In2Zn) 3.50 4.62 5.00 4.51 5.31 0.20", "In 9 (5 O) 3.86 385 404 398 425 0.26", "In 20 (6 O) 3.96 -168 94 93 99 0.59"]}, "run_times": ["r²SCAN ground state, with core levels and field gradients, in VASP, 2 runs (167 to 168 atoms): 682 to 726 s each on 16 vCPUs (Intel Xeon).", "LAK ground state, with core levels and field gradients, in VASP (167 atoms): 869 s on 16 vCPUs (AMD EPYC).", "HSE06 ground state, with core levels and field gradients, in VASP (167 atoms): 3,032 s on 16 vCPUs (AMD EPYC)."]}